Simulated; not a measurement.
{"formula": "BaRu4Sn6", "space_group": "I-42m", "property": "Mössbauer parameters", "of": {"nucleus": "119Sn"}, "method": {"name": "r²SCAN", "program": "dft", "known_error": "In our tests its isomer shifts missed 27 measured ones by 0.12 mm/s on average, and its splittings were typically a quarter off, and too large for tin(II)."}, "notes": ["The parameters are for atoms at rest. Velocities are for the γ ray of 23.87 keV. The splitting has the sign of eQVzz, for the excited level's tabulated quadrupole moment Q of −132 mb (Stone, IAEA, INDC(NDS)-0833, 2021). A site's number counts its element's sites in the structure's order.", "The isomer shift is against CaSnO₃ or SnO₂, from the density at the nucleus by a straight line that is fitted to the measured shifts of 27 sites. How well it ranks similar crystals hasn't been tested.", "Spin–orbit coupling is left out, which can move the gradients at and beside Sn. In our tests it moved some heavy elements' by next to nothing, and Bi's in Bi₂Se₃ by over half."], "structure": {"cell": {"a": 7.02, "c": 9.812}, "sites": [["Ba", "2a", 0, 0, 0], ["Ru", "8i", 0.1594, 0.1594, 0.4152], ["Sn", "4c", 0, 0.5, 0], ["Sn", "8i", 0.1849, 0.1849, 0.7031]], "relaxed_in": "r²SCAN", "starting_structure": "a calculated one, made by putting other elements into a structure from the Materials Project or the Crystallography Open Database and relaxing it with the learned potential PET-OMat"}, "values": {"sites": {"Sn1": {"isomer_shift_mm_per_s": 1.92, "quadrupole_splitting_mm_per_s": -1.6, "Vzz_1e21_V_per_m2": 18.3, "asymmetry": 0.6, "Vzz_axis": "along c"}, "Sn2": {"isomer_shift_mm_per_s": 2.01, "quadrupole_splitting_mm_per_s": 2.35, "Vzz_1e21_V_per_m2": -28.2, "asymmetry": 0.18, "Vzz_axis": "towards a neighbouring Ru"}}, "mean_isomer_shift_mm_per_s": 1.98}, "ground_state": {"method": "r²SCAN", "program": "dft", "energy_above_hull_meV_per_atom": 38, "magnetic_order": "none"}, "notes_on_the_results": {"notes": ["By Löwdin's projections, Sn1's valence shell holds 1.38 s and 2.55 p electrons, of which the p orbital along the axis of Vzz holds 0.73 electrons, and the two across it 0.91 each on average; Sn2's valence shell holds 1.40 s and 2.49 p electrons, of which the p orbital along the axis of Vzz holds 1.00 electrons, and the two across it 0.74 each on average. These counts move charge from anions to cations, so they compare only between sites with like neighbours, and to about 0.03 electron. In our tests such counts followed large changes of a gradient, but not always those of about 10%. In a few test crystals an s electron was worth about +3.6 mm/s of shift, and a p electron −0.4."]}, "run_times": {"this_property": ["r²SCAN single point with electric field gradients (11 atoms, 9×9×9 k-mesh): 16 s on 16 vCPUs (AMD EPYC).", "r²SCAN single point with electric field gradients (11 atoms, 7×7×7 k-mesh): 26 s on 4 vCPUs (AMD EPYC).", "r²SCAN single point (11 atoms, 7×7×7 k-mesh): 46 s on 4 vCPUs (AMD EPYC).", "Together these used 9.1 vCPU-minutes."]}}